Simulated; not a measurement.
{"formula": "RbBi(SeO4)2", "space_group": "R-3", "property": "relaxed structure and formation energy", "method": {"name": "r²SCAN", "program": "dft", "known_error": "On oxides and halides in our tests, it missed measured formation enthalpies by 0.07 eV per atom and volumes by 1% on average. Its competing phases and elements may have used any of our builds. Put on one zero, their energies agreed within 0.13 meV per atom in nine of ten, but about one magnetic run in fifty ended in another state."}, "notes": ["The values with spin–orbit coupling rest on a further run, with no atom moved. All the others leave it out. In our tests on four compounds of Pb, formation energies lay 0.12 eV per atom below measured enthalpies on average without the coupling, and 0.03 below with it.", "The hull is built from a list of measured and predicted phases of these elements, in the same method. Most of those were relaxed by a learned potential and then loosely by DFT, which in a few left the potential's cell as it was.", "Without spin–orbit coupling, which lowers free atoms of Tl, Pb, Bi and Po, the cohesive energy is too high.", "A label such as O1 counts that element's sites, in the structure's order.", "The formation energy is relative to bcc Rb, rhombohedral Bi, trigonal Se and O₂ molecules.", "With spin–orbit coupling a gap in r²SCAN is usually too narrow, so it needn't be nearer the real one than the gap without."], "caution": "Some of these results are doubtful; see the notes after them.", "values": {"formation_energy_eV_per_atom": -1.105, "energy_above_hull_meV_per_atom": 16, "cohesive_energy_eV_per_atom": 3.67, "band_gap_eV": 3.83, "gap_is_direct": false, "least_direct_gap_eV": 3.95, "density_g_per_cm3": 4.78, "volume_Å3_per_atom": 16.8, "magnetic_order": "none", "formation_energy_with_spin_orbit_eV_per_atom": -1.056, "band_gap_with_spin_orbit_eV": 3.39, "least_direct_gap_with_spin_orbit_eV": 3.51, "dimensions_of_bonding": 3, "is_polar": false, "nearest_neighbours_Å": {"Se–O": 1.61, "Bi–O": 2.36, "Rb–O": 3.11}, "neighbours": {"Rb": "12 O (6 at 3.11 and 6 at 3.31 Å) [distorted RbO₁₂ cuboctahedron]", "Bi": "6 O at 2.36 Å [BiO₆ octahedron]", "Se": "4 O (1 at 1.61 and 3 at 1.66 Å) [SeO₄ tetrahedron]", "O1": "1 Se at 1.61 Å and 3 Rb at 3.11 Å", "O2": "1 Se at 1.66 Å, 1 Bi at 2.36 Å (Se–O–Bi 129°) and 1 Rb at 3.31 Å"}, "lowest_mixture_of_other_formulas": [{"formula": "Bi2O(SeO4)2", "space_group": "P-1", "share_of_atoms": 0.542, "formation_energy_eV_per_atom": -0.986, "structure_is_by_analogy": true}, {"formula": "Rb2Se2O7", "space_group": "C2/c", "share_of_atoms": 0.458, "formation_energy_eV_per_atom": -1.21, "structure_is_from": "the Materials Project"}], "energy_above_that_mixture_meV_per_atom": -16}, "structure": {"cell": {"a": 5.299, "c": 24.871}, "sites": [["Rb", "3a", 0, 0, 0], ["Bi", "3b", 0, 0, 0.5], ["Se", "6c", 0, 0, 0.2464], ["O", "6c", 0, 0, 0.3114], ["O", "18f", -0.0042, 0.2918, 0.2231]], "relaxed_in": "r²SCAN", "before_relaxation": {"source": "a calculated one from the Alexandria database", "space_group": "R-3", "cell": {"a": 5.385, "c": 26.455}, "sites": [["Rb", "3a", 0, 0, 0], ["Bi", "3b", 0, 0, 0.5], ["Se", "6c", 0, 0, 0.2426], ["O", "6c", 0, 0, 0.3048], ["O", "18f", 0.0033, 0.2967, 0.2206]]}}, "notes_on_the_results": {"notes": ["DFT reaches this structure both by itself and after a learned potential has taken the relaxation's first steps. No distortion of lower symmetry was looked for, except any that an order of spins or orbitals brings, so the crystal may be unstable against one.", "Through its 6 O, Bi shares corners with 6 Se. Through its 4 O, Se shares corners with 3 Bi. That count leaves out Rb.", "The crystal lies 16 meV per atom above another structure of this formula, one built by analogy with a form of RbLaSe₂O₈, in space group P2_1/c. That structure has a formation energy of −1.121 eV per atom and 15.7 Å³ per atom, and is listed with 48 atoms in its primitive cell. On its own mesh of k-points, that structure's gap is 4.1 eV in r²SCAN.", "No moments survive from a start with parallel spins.", "The band gap is indirect, from a point near k = (0.33, −0.24, 0.44) to the zone-boundary point k = (0, 0, 1.5). The least direct gap lies at the zone-boundary point k = (0, 0, 1.5). Here k is in the reciprocal axes of the conventional cell.", "Without spin–orbit coupling, a wide gap in r²SCAN of an oxide of Bi is typically within about 10% of the measured edge of absorption."]}, "run_times": {"relaxation_and_ground_state": ["The learned potential PET-MAD, first guess at the structure, which DFT may not use (12 atoms): 11 s on 4 vCPUs (Intel Xeon).", "r²SCAN single point, 4 runs (12 atoms): from 6 s (32 k-points) to 15 s (196 k-points) on 4 vCPUs (Intel Xeon), summing to 41 s.", "r²SCAN relaxation, 2 runs (12 atoms, 8 steps): 12 s (32 k-points) and 21 s (49 k-points) on 4 vCPUs (Intel Xeon).", "r²SCAN single point with band energies, 3 runs (12 atoms, 49 k-points): from 8 s (bands at 18 k-points) to 13 s (bands at 47 k-points) on 4 vCPUs (Intel Xeon), summing to 30 s.", "r²SCAN+SOC single point with band energies, 2 runs (12 atoms, 32 k-points): 7 s (with a search for the band edges over many further k-points) and 10 s (bands at 10 k-points) on 16 vCPUs (Intel Xeon).", "Together these used 12 vCPU-minutes."]}}